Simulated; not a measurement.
{"material": "amorphous SiO₂/largely crystalline HfO₂ with an oxide layer of 50% Hg and 50% Lu", "family": "dipole layers between amorphous silica and largely crystalline hafnia", "design": {"dopant": "Lu", "codopant": "Hg", "share": 50}, "added_cations_1e14_per_cm2": {"Hg": 3.63, "Lu": 3.63}, "method": "Learned potentials made this structure. NEP89 quenched the two films, and PET-MAD relaxed them, and then, with every mass set to 25 u, melted the middle of the stack at 5000 K, held it at 3200 K for 4.5 ps, cooled it to 1400 K in 9 ps and then to 100 K, and relaxed it. r²SCAN at 500 eV (PAW, Γ point, dipole correction) then relaxed it for up to 12 steps, towards 0.12 eV/Å. Atoms tagged 0 stayed where the potentials put them, and those tagged 2 moved as one body. The undoped stacks' and crystalline oxides' values were calculated beforehand in the DFT code, with the same PAW files. A threshold shift is the vacuum step of a blank, which is the same stack with a layer of HfO₂, less this stack's.", "check_against_measurements": "This method missed its check: for six elements, differences between mean shifts were 0.32 V off, where 0.25 was allowed and predicting no change gives 0.44. That supports a large change's direction, and not its size. The other quantities are unchecked. No measured shift was compared for Hg. No measured shift was compared for Lu.", "limits": "There is no silicon channel, gate metal or fixed charge, and the layer was put at the interface by hand. The potentials have no explicit long-range electrostatics. PET-MAD's energies favour large dipoles more than r²SCAN's do, so it probably exaggerates differences between layers. The slab's free faces can set its gap. The melt's height is fixed by an assumed volume for each oxide, which the added thickness mostly repeats.", "note": "This is one small glass. Its step scatters from glass to glass by 0.6 to 1.2 V, depending on the layer, so only the mean of many is a prediction. A state's shares are as the DFT code divides it among the atoms, and another division would give other shares.", "zero_of_the_shifts": "The blank only adds HfO₂ to HfO₂, which should shift nothing, yet its vacuum step lies 0.26 ± 0.05 V from that of the stack with no layer, for an unknown cause. So the zero of these shifts is unsure by about that much, and those from the blank were mostly more negative than the measured ones.", "left_out_of_the_mean_because": "the gap was under 0.2 eV", "r2SCAN": {"vacuum_step_hafnia_less_silica_eV": -0.749, "slab_gap_eV": 0.064, "highest_filled_state_shares": {"O": 0.95, "Si": 0.0, "Hf": 0.05, "Lu": 0.0, "Hg": 0.0}, "lowest_empty_state_shares": {"O": 0.59, "Si": 0.02, "Hf": 0.01, "Lu": 0.01, "Hg": 0.37}, "threshold_shift_V": -0.796, "largest_force_left_eV_per_angstrom": 1.002, "dopants": {"Hg": {"effective_coordination_number": 2.54, "oxygen_bond_angstrom": 2.153, "share_of_its_oxygens_on_Si": 0.8, "share_of_its_oxygens_on_Hf": 0.1}, "Lu": {"effective_coordination_number": 4.83, "oxygen_bond_angstrom": 2.193, "share_of_its_oxygens_on_Si": 0.56, "share_of_its_oxygens_on_Hf": 0.44}}, "Si_O_Si_bridges": 39, "oxygens_on_one_Si": 18, "O_O_bonds": 0}, "structure_from_the_learned_potentials": {"cell_angstrom": [10.5, 10.5, 29.0], "elements": "O Si Si Si O O O Si O O O O O O O Si O O Si Si O O Si O O Si O O Si O Si O Si O Si O O O Si O O O O O Si Si O O O Si O O O O Si O O Si O O O O O Si O Si O Si Si Si O O O O O Hf O Hf O O Hf Hf Hf Hf Hf O O O Hf O O O O Hf O Hf O O O O O O O O O O O O O Hf O Hf Hf O Hf Hf O O O O Hf Hf O O O Hf O O Hf O Hf Hf Hf O O O Hf O O O O Hf O O O Lu O O O O O O Lu Hg Hg O Hg Lu O O Lu Hg", "tags": "111010100110101011000100100011101000011111101111011010101000010100111010111121111111212121222221221212221222122122211111211122211122221122122121111111111111111111", "positions_angstrom": [[4.425, 6.009, 9.989], [7.324, 9.558, 10.297], [5.096, 6.046, 14.357], [6.634, 8.382, 7.431], [2.804, 3.647, 14.185], [3.826, 2.789, 8.746], [8.817, 10.084, 9.984], [9.465, 2.589, 8.198], [0.504, 2.255, 7.735], [4.252, 5.525, 13.046], [8.68, 6.409, 10.025], [0.215, 10.23, 7.692], [4.128, 9.412, 12.003], [9.564, 5.928, 6.011], [6.352, 0.159, 10.951], [0.152, 10.073, 6.057], [0.52, 5.168, 9.844], [5.204, 7.666, 14.534], [8.408, 1.641, 5.762], [4.251, 2.934, 7.206], [5.741, 6.997, 7.433], [9.845, 6.211, 14.838], [5.97, 5.375, 7.354], [7.142, 5.053, 6.29], [6.643, 5.738, 11.385], [5.689, 0.572, 6.024], [8.088, 7.968, 6.888], [10.138, 7.206, 8.322], [9.422, 0.082, 13.511], [1.798, 8.129, 14.787], [5.718, 5.066, 10.236], [8.391, 1.663, 7.397], [3.984, 2.847, 10.43], [6.766, 9.087, 8.873], [2.854, 0.858, 6.07], [1.548, 0.157, 5.397], [4.211, 0.313, 5.354], [0.908, 0.693, 9.904], [10.317, 6.628, 9.814], [6.192, 0.583, 15.871], [2.961, 3.662, 11.426], [7.275, 8.3, 11.331], [5.408, 3.561, 10.74], [4.683, 4.481, 6.907], [7.884, 6.777, 11.341], [10.155, 5.021, 15.91], [1.214, 5.002, 16.313], [9.312, 2.158, 9.773], [3.076, 2.492, 6.144], [6.521, 1.107, 14.397], [10.399, 1.056, 14.364], [6.43, 4.784, 8.789], [4.424, 5.363, 15.691], [9.149, 4.119, 7.802], [2.881, 4.558, 12.846], [2.651, 0.53, 7.68], [1.625, 5.543, 12.736], [9.586, 7.378, 6.788], [9.504, 0.503, 5.363], [8.792, 3.213, 5.363], [6.974, 1.133, 5.173], [4.037, 1.327, 10.967], [6.045, 9.573, 6.518], [4.956, 0.286, 11.814], [5.433, 1.809, 7.06], [8.686, 4.574, 6.308], [9.827, 0.682, 12.032], [9.85, 0.738, 10.445], [10.305, 2.017, 15.648], [1.196, 0.878, 8.314], [5.333, 0.842, 13.298], [10.424, 8.464, 5.891], [6.287, 7.829, 18.252], [4.638, 2.737, 16.314], [1.389, 2.455, 20.211], [8.149, 6.806, 18.1], [10.086, 1.283, 22.012], [3.126, 3.838, 19.671], [4.721, 7.817, 20.185], [3.721, 10.394, 16.622], [4.985, 1.068, 17.455], [10.095, 4.259, 19.766], [10.252, 9.027, 19.666], [6.33, 9.204, 19.652], [6.586, 5.062, 23.4], [1.381, 4.997, 19.74], [4.838, 9.014, 23.765], [6.772, 2.815, 17.952], [4.838, 7.646, 22.294], [1.541, 10.068, 18.758], [3.082, 3.812, 21.814], [6.586, 6.53, 22.006], [10.09, 3.811, 21.817], [10.086, 5.061, 23.403], [3.084, 1.282, 22.009], [8.379, 1.582, 18.364], [4.833, 3.765, 23.765], [1.339, 9.011, 23.766], [8.115, 7.758, 16.42], [10.085, 6.53, 22.01], [9.752, 0.393, 19.26], [1.338, 3.764, 23.777], [1.335, 0.954, 23.827], [8.336, 0.957, 23.826], [6.921, 0.196, 18.495], [8.332, 6.209, 23.824], [6.593, 3.81, 21.817], [4.837, 0.955, 23.819], [4.568, 10.296, 19.296], [4.837, 2.396, 22.293], [6.594, 9.059, 21.811], [1.142, 1.528, 18.422], [1.335, 7.646, 22.292], [1.335, 6.207, 23.824], [8.337, 7.648, 22.292], [2.867, 3.785, 16.199], [3.387, 7.827, 17.826], [10.07, 7.76, 18.146], [6.865, 2.712, 14.469], [1.389, 7.968, 20.252], [10.086, 10.308, 23.397], [3.06, 8.966, 19.497], [9.145, 5.235, 17.172], [4.931, 2.686, 20.162], [3.088, 6.531, 22.01], [6.588, 10.311, 23.396], [10.088, 9.06, 21.81], [1.275, 2.135, 16.362], [6.564, 3.989, 19.676], [8.227, 2.673, 20.181], [1.335, 2.398, 22.301], [8.338, 2.4, 22.299], [3.085, 10.307, 23.396], [8.341, 3.765, 23.776], [10.102, 2.899, 18.342], [8.351, 5.303, 19.746], [3.085, 5.06, 23.401], [6.59, 1.282, 22.006], [6.669, 5.578, 14.489], [4.838, 6.208, 23.827], [8.34, 9.014, 23.767], [4.745, 6.389, 18.484], [3.085, 9.059, 21.809], [9.252, 1.251, 16.602], [8.767, 6.636, 12.652], [0.428, 7.244, 13.08], [6.426, 5.353, 17.936], [9.789, 3.527, 15.266], [7.839, 0.359, 13.779], [4.843, 5.184, 20.058], [0.379, 7.607, 10.959], [9.599, 9.004, 13.74], [3.639, 8.564, 15.74], [10.101, 4.219, 11.447], [0.583, 7.931, 16.392], [8.304, 8.208, 19.993], [4.225, 7.696, 11.022], [7.883, 7.472, 14.47], [3.471, 4.875, 17.941], [2.987, 2.343, 18.208], [6.288, 4.034, 16.135], [8.28, 3.479, 13.05]]}, "structure_after_r2SCAN": {"cell_angstrom": [10.5, 10.5, 29.0], "elements": "O Si Si Si O O O Si O O O O O O O Si O O Si Si O O Si O O Si O O Si O Si O Si O Si O O O Si O O O O O Si Si O O O Si O O O O Si O O Si O O O O O Si O Si O Si Si Si O O O O O Hf O Hf O O Hf Hf Hf Hf Hf O O O Hf O O O O Hf O Hf O O O O O O O O O O O O O Hf O Hf Hf O Hf Hf O O O O Hf Hf O O O Hf O O Hf O Hf Hf Hf O O O Hf O O O O Hf O O O Lu O O O O O O Lu Hg Hg O Hg Lu O O Lu Hg", "tags": "111010100110101011000100100011101000011111101111011010101000010100111010111121111111212121222221221212221222122122211111211122211122221122122121111111111111111111", "positions_angstrom": [[4.391, 5.938, 10.028], [7.517, 9.438, 10.241], [5.29, 5.891, 14.192], [6.634, 8.382, 7.431], [3.072, 3.345, 14.106], [3.826, 2.789, 8.746], [8.957, 10.041, 9.845], [9.465, 2.589, 8.198], [0.504, 2.255, 7.735], [4.315, 5.392, 12.954], [8.878, 5.958, 9.984], [0.215, 10.23, 7.692], [4.355, 9.346, 12.052], [9.564, 5.928, 6.011], [6.609, -0.014, 11.049], [0.152, 10.073, 6.057], [0.728, 4.962, 9.492], [5.526, 7.519, 14.283], [8.408, 1.641, 5.762], [4.251, 2.934, 7.206], [5.741, 6.997, 7.433], [10.119, 6.089, 14.777], [5.97, 5.375, 7.354], [7.142, 5.053, 6.29], [6.688, 5.719, 11.316], [5.689, 0.572, 6.024], [8.088, 7.968, 6.888], [10.138, 7.206, 8.322], [9.528, -0.071, 13.396], [2.098, 7.978, 14.601], [5.714, 5.027, 10.221], [8.391, 1.663, 7.397], [4.09, 2.721, 10.377], [6.766, 9.087, 8.873], [2.854, 0.858, 6.07], [1.548, 0.157, 5.397], [4.211, 0.313, 5.354], [0.937, 0.73, 9.916], [10.453, 6.399, 9.68], [6.389, 0.525, 15.793], [3.004, 3.453, 11.387], [7.694, 8.116, 11.193], [5.452, 3.52, 10.746], [4.683, 4.481, 6.907], [8.091, 6.525, 11.218], [10.454, 4.921, 15.853], [1.526, 4.84, 16.125], [9.318, 2.197, 9.793], [3.076, 2.492, 6.144], [6.768, 0.992, 14.316], [10.524, 0.907, 14.218], [6.43, 4.784, 8.789], [4.691, 5.316, 15.587], [9.149, 4.119, 7.802], [3.056, 4.296, 12.836], [2.651, 0.53, 7.68], [1.68, 5.185, 12.765], [9.586, 7.378, 6.788], [9.504, 0.503, 5.363], [8.792, 3.213, 5.363], [6.974, 1.133, 5.173], [4.276, 1.192, 10.858], [6.045, 9.573, 6.518], [5.174, 0.219, 11.802], [5.433, 1.809, 7.06], [8.686, 4.574, 6.308], [9.711, 0.72, 11.97], [9.862, 0.752, 10.392], [10.428, 1.886, 15.503], [1.196, 0.878, 8.314], [5.531, 0.867, 13.249], [10.424, 8.464, 5.891], [6.514, 7.717, 18.02], [4.907, 2.639, 16.145], [1.682, 2.252, 19.98], [8.361, 6.677, 18.009], [10.283, 1.129, 21.772], [3.312, 3.696, 19.468], [4.917, 7.647, 19.919], [3.974, 10.334, 16.457], [5.172, 1.036, 17.431], [10.207, 4.144, 19.485], [10.468, 8.911, 19.456], [6.494, 9.058, 19.465], [6.783, 4.908, 23.16], [1.535, 4.792, 19.518], [5.034, 8.86, 23.525], [6.983, 2.684, 17.749], [5.034, 7.492, 22.054], [1.752, 9.894, 18.522], [3.278, 3.657, 21.574], [6.782, 6.375, 21.766], [10.286, 3.657, 21.577], [10.282, 4.906, 23.163], [3.28, 1.128, 21.769], [8.563, 1.437, 18.186], [5.03, 3.61, 23.525], [1.535, 8.856, 23.526], [8.139, 7.318, 16.131], [10.282, 6.376, 21.77], [9.997, 0.274, 19.031], [1.534, 3.609, 23.537], [1.532, 0.799, 23.587], [8.532, 0.803, 23.586], [7.077, 0.098, 18.383], [8.529, 6.054, 23.584], [6.79, 3.655, 21.577], [5.034, 0.801, 23.579], [4.733, 10.153, 19.126], [5.033, 2.242, 22.053], [6.79, 8.905, 21.571], [1.345, 1.35, 18.257], [1.532, 7.491, 22.052], [1.531, 6.053, 23.584], [8.533, 7.493, 22.052], [3.062, 3.502, 16.14], [3.63, 7.711, 17.566], [10.165, 7.82, 17.813], [7.332, 2.537, 14.36], [1.57, 7.792, 19.983], [10.282, 10.153, 23.157], [3.255, 8.79, 19.301], [9.643, 5.13, 17.268], [5.138, 2.512, 19.851], [3.284, 6.377, 21.77], [6.785, 10.156, 23.156], [10.285, 8.905, 21.57], [1.408, 1.949, 16.186], [6.734, 3.861, 19.479], [8.448, 2.577, 19.941], [1.532, 2.244, 22.061], [8.534, 2.246, 22.059], [3.282, 10.152, 23.156], [8.538, 3.611, 23.536], [10.308, 2.706, 18.136], [8.478, 5.236, 19.604], [3.281, 4.905, 23.161], [6.786, 1.127, 21.766], [6.849, 5.351, 14.177], [5.034, 6.053, 23.587], [8.536, 8.859, 23.527], [4.958, 6.236, 18.199], [3.282, 8.904, 21.569], [9.284, 1.146, 16.356], [8.91, 6.273, 12.592], [0.615, 7.113, 13.059], [6.68, 5.22, 17.716], [9.991, 3.449, 15.13], [7.944, -0.036, 13.784], [5.032, 5.048, 19.8], [0.52, 7.263, 10.914], [9.806, 8.844, 13.488], [3.936, 8.505, 15.558], [10.878, 4.031, 11.359], [0.871, 7.869, 16.212], [8.509, 8.081, 19.74], [4.349, 7.662, 11.013], [7.883, 7.446, 14.19], [3.642, 4.73, 17.75], [3.201, 2.203, 17.94], [6.515, 3.902, 15.959], [8.569, 3.939, 13.065]]}, "run_times": ["melt and quench of 2 cells with the learned potential PET-MAD, 64 runs (162 atoms): 2,402 to 5,779 s each on 4 vCPUs (AMD EPYC, Intel Xeon).", "r²SCAN relaxation, 122 runs (162 atoms): 155 to 1,559 s each on 16 vCPUs (AMD EPYC, Intel Xeon).", "HSE06 single point, 3 runs (162 atoms): 502 to 911 s each on 16 vCPUs (AMD EPYC, Intel Xeon)."]}